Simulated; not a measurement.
{"formula": "NaLiSi2O5·2H2O", "space_group": "C2/c", "property": "infrared spectrum", "method": {"name": "r²SCAN, from the harmonic vibrations at Γ and the Born charges", "program": "dft", "known_error": "In our tests of r²SCAN on 200 measured infrared and Raman lines of 41 crystals, half of the frequencies were within 1.6% and nine in ten within 7%, soft ones worst, but no intensity was compared with a measurement."}, "notes": ["By symmetry, the optical modes are 20Ag + 22Bg, seen in Raman spectra alone; and 22Au + 23Bu, seen in infrared spectra alone.", "Only a few kinds of bond are examined in naming a mode's motion, so it may also stretch others.", "The lines are at their harmonic, transverse frequencies. Stability away from Γ wasn't calculated. Intensities are areas, averaged over directions and for a mole of the formula as it's written. A relative one has the largest as 100, and is null where symmetry forbids the line. Brackets give the direction of the field that is absorbed. Only the main shares of the kinetic energy are given.", "Harmonic stretches of bonds to H lie several per cent above the real ones.", "The remaining notes are on the crystal's structure and ground state.", "The gap in r²SCAN is typically 20 to 30% too narrow, by our tests."], "values": {"infrared_active_lines": 45, "strongest_line_cm-1": 3612, "its_intensity_km_per_mol": 1575, "total_intensity_km_per_mol": 10107, "highest_polar_longitudinal_frequency_cm-1": 3644, "lines": [{"frequency_cm-1": 74, "symmetry": "Au (∥ b)", "relative_intensity": 0, "raman_active": false, "kinetic_energy": "O 77%"}, {"frequency_cm-1": 86, "symmetry": "Bu (⊥ b)", "relative_intensity": 0, "raman_active": false, "kinetic_energy": "O 57%, Na 29%"}, {"frequency_cm-1": 113, "symmetry": "Bu (⊥ b)", "relative_intensity": 0, "raman_active": false, "kinetic_energy": "O 59%, Na 28%"}, {"frequency_cm-1": 122, "symmetry": "Bg", "relative_intensity": null, "raman_active": true, "kinetic_energy": "Na 82%, O 15%"}, {"frequency_cm-1": 133, "symmetry": "Bg", "relative_intensity": null, "raman_active": true, "kinetic_energy": "O 56%, Na 38%"}, {"frequency_cm-1": 134, "symmetry": "Ag", "relative_intensity": null, "raman_active": true, "kinetic_energy": "O 66%, Si 20%"}, {"frequency_cm-1": 136, "symmetry": "Au (∥ b)", "relative_intensity": 2, "raman_active": false, "kinetic_energy": "O 43%, Na 42%"}, {"frequency_cm-1": 137, "symmetry": "Bu (⊥ b)", "relative_intensity": 2, "raman_active": false, "kinetic_energy": "O 75%, Na 21%"}, {"frequency_cm-1": 153, "symmetry": "Ag", "relative_intensity": null, "raman_active": true, "kinetic_energy": "Na 58%, O 29%"}, {"frequency_cm-1": 158, "symmetry": "Bg", "relative_intensity": null, "raman_active": true, "kinetic_energy": "O 80%", "motion": "shifts H₂O groups"}, {"frequency_cm-1": 162, "symmetry": "Bu (⊥ b)", "relative_intensity": 0, "raman_active": false, "kinetic_energy": "O 81%"}, {"frequency_cm-1": 164, "symmetry": "Ag", "relative_intensity": null, "raman_active": true, "kinetic_energy": "O 69%, Si 20%"}, {"frequency_cm-1": 171, "symmetry": "Bu (⊥ b)", "relative_intensity": 2, "raman_active": false, "kinetic_energy": "O 72%, Na 19%"}, {"frequency_cm-1": 174, "symmetry": "Bg", "relative_intensity": null, "raman_active": true, "kinetic_energy": "O 80%", "motion": "shifts H₂O groups"}, {"frequency_cm-1": 175, "symmetry": "Ag", "relative_intensity": null, "raman_active": true, "kinetic_energy": "O 85%", "motion": "shifts H₂O groups"}, {"frequency_cm-1": 180, "symmetry": "Au (∥ b)", "relative_intensity": 1, "raman_active": false, "kinetic_energy": "O 55%, Na 36%", "motion": "shifts H₂O groups"}, {"frequency_cm-1": 191, "symmetry": "Bu (⊥ b)", "relative_intensity": 1, "raman_active": false, "kinetic_energy": "O 69%, Na 21%"}, {"frequency_cm-1": 197, "symmetry": "Au (∥ b)", "relative_intensity": 0, "raman_active": false, "kinetic_energy": "O 95%"}, {"frequency_cm-1": 207, "symmetry": "Ag", "relative_intensity": null, "raman_active": true, "kinetic_energy": "O 67%, Na 19%"}, {"frequency_cm-1": 212, "symmetry": "Bg", "relative_intensity": null, "raman_active": true, "kinetic_energy": "O 83%"}, {"frequency_cm-1": 230, "symmetry": "Au (∥ b)", "relative_intensity": 3, "raman_active": false, "kinetic_energy": "O 89%", "motion": "shifts H₂O groups"}, {"frequency_cm-1": 241, "symmetry": "Au (∥ b)", "relative_intensity": 0, "raman_active": false, "kinetic_energy": "O 91%", "motion": "shifts H₂O groups"}, {"frequency_cm-1": 244, "symmetry": "Bu (⊥ b)", "relative_intensity": 0, "raman_active": false, "kinetic_energy": "O 66%, Li 25%"}, {"frequency_cm-1": 262, "symmetry": "Ag", "relative_intensity": null, "raman_active": true, "kinetic_energy": "O 88%", "motion": "shifts H₂O groups"}, {"frequency_cm-1": 263, "symmetry": "Bg", "relative_intensity": null, "raman_active": true, "kinetic_energy": "O 62%, Si 32%"}, {"frequency_cm-1": 278, "symmetry": "Au (∥ b)", "relative_intensity": 1, "raman_active": false, "kinetic_energy": "O 87%"}, {"frequency_cm-1": 291, "symmetry": "Ag", "relative_intensity": null, "raman_active": true, "kinetic_energy": "O 80%"}, {"frequency_cm-1": 299, "symmetry": "Bg", "relative_intensity": null, "raman_active": true, "kinetic_energy": "O 50%, Na 44%"}, {"frequency_cm-1": 309, "symmetry": "Bu (⊥ b)", "relative_intensity": 4, "raman_active": false, "kinetic_energy": "O 51%, Na 41%"}, {"frequency_cm-1": 324, "symmetry": "Au (∥ b)", "relative_intensity": 2, "raman_active": false, "kinetic_energy": "O 60%, Si 20%, Li 18%"}, {"frequency_cm-1": 333, "symmetry": "Bg", "relative_intensity": null, "raman_active": true, "kinetic_energy": "O 90%"}, {"frequency_cm-1": 339, "symmetry": "Bu (⊥ b)", "relative_intensity": 3, "raman_active": false, "kinetic_energy": "O 68%"}, {"frequency_cm-1": 346, "symmetry": "Ag", "relative_intensity": null, "raman_active": true, "kinetic_energy": "Li 72%, O 21%"}, {"frequency_cm-1": 367, "symmetry": "Au (∥ b)", "relative_intensity": 0, "raman_active": false, "kinetic_energy": "O 46%, Si 29%, Li 22%"}, {"frequency_cm-1": 375, "symmetry": "Ag", "relative_intensity": null, "raman_active": true, "kinetic_energy": "O 81%"}, {"frequency_cm-1": 390, "symmetry": "Bu (⊥ b)", "relative_intensity": 8, "raman_active": false, "kinetic_energy": "Li 55%, O 41%"}, {"frequency_cm-1": 392, "symmetry": "Bg", "relative_intensity": null, "raman_active": true, "kinetic_energy": "Li 82%"}, {"frequency_cm-1": 411, "symmetry": "Bg", "relative_intensity": null, "raman_active": true, "kinetic_energy": "O 57%, Si 24%, Li 18%"}, {"frequency_cm-1": 415, "symmetry": "Au (∥ b)", "relative_intensity": 2, "raman_active": false, "kinetic_energy": "O 84%"}, {"frequency_cm-1": 429, "symmetry": "Ag", "relative_intensity": null, "raman_active": true, "kinetic_energy": "O 64%, Si 33%"}, {"frequency_cm-1": 433, "symmetry": "Bu (⊥ b)", "relative_intensity": 32, "raman_active": false, "kinetic_energy": "O 51%, Li 40%"}, {"frequency_cm-1": 460, "symmetry": "Bu (⊥ b)", "relative_intensity": 21, "raman_active": false, "kinetic_energy": "O 56%, Si 27%"}, {"frequency_cm-1": 466, "symmetry": "Bg", "relative_intensity": null, "raman_active": true, "kinetic_energy": "O 85%"}, {"frequency_cm-1": 487, "symmetry": "Au (∥ b)", "relative_intensity": 17, "raman_active": false, "kinetic_energy": "O 60%, Li 30%"}, {"frequency_cm-1": 505, "symmetry": "Bu (⊥ b)", "relative_intensity": 2, "raman_active": false, "kinetic_energy": "Si 37%, Li 33%, O 25%"}, {"frequency_cm-1": 511, "symmetry": "Au (∥ b)", "relative_intensity": 22, "raman_active": false, "kinetic_energy": "O 66%, Si 24%"}, {"frequency_cm-1": 553, "symmetry": "Bg", "relative_intensity": null, "raman_active": true, "kinetic_energy": "H 50%, Li 45%"}, {"frequency_cm-1": 568, "symmetry": "Bu (⊥ b)", "relative_intensity": 33, "raman_active": false, "kinetic_energy": "H 75%, O 20%", "motion": "turns H₂O groups"}, {"frequency_cm-1": 577, "symmetry": "Bg", "relative_intensity": null, "raman_active": true, "kinetic_energy": "Li 45%, H 42%"}, {"frequency_cm-1": 608, "symmetry": "Ag", "relative_intensity": null, "raman_active": true, "kinetic_energy": "O 66%, Si 17%, H 17%"}, {"frequency_cm-1": 649, "symmetry": "Ag", "relative_intensity": null, "raman_active": true, "kinetic_energy": "H 81%", "motion": "turns H₂O groups"}, {"frequency_cm-1": 651, "symmetry": "Bg", "relative_intensity": null, "raman_active": true, "kinetic_energy": "Si 61%, O 25%"}, {"frequency_cm-1": 655, "symmetry": "Au (∥ b)", "relative_intensity": 11, "raman_active": false, "kinetic_energy": "H 89%", "motion": "turns H₂O groups"}, {"frequency_cm-1": 662, "symmetry": "Bu (⊥ b)", "relative_intensity": 5, "raman_active": false, "kinetic_energy": "H 50%, O 31%"}, {"frequency_cm-1": 675, "symmetry": "Ag", "relative_intensity": null, "raman_active": true, "kinetic_energy": "H 92%", "motion": "turns H₂O groups"}, {"frequency_cm-1": 682, "symmetry": "Bg", "relative_intensity": null, "raman_active": true, "kinetic_energy": "H 82%", "motion": "turns H₂O groups"}, {"frequency_cm-1": 696, "symmetry": "Bu (⊥ b)", "relative_intensity": 1, "raman_active": false, "kinetic_energy": "H 68%, O 22%", "motion": "turns H₂O groups"}, {"frequency_cm-1": 699, "symmetry": "Ag", "relative_intensity": null, "raman_active": true, "kinetic_energy": "H 67%, Si 23%", "motion": "turns H₂O groups"}, {"frequency_cm-1": 704, "symmetry": "Bu (⊥ b)", "relative_intensity": 8, "raman_active": false, "kinetic_energy": "H 80%, O 16%", "motion": "turns H₂O groups"}, {"frequency_cm-1": 705, "symmetry": "Au (∥ b)", "relative_intensity": 3, "raman_active": false, "kinetic_energy": "H 91%", "motion": "turns H₂O groups"}, {"frequency_cm-1": 730, "symmetry": "Au (∥ b)", "relative_intensity": 3, "raman_active": false, "kinetic_energy": "H 84%", "motion": "turns H₂O groups"}, {"frequency_cm-1": 744, "symmetry": "Bg", "relative_intensity": null, "raman_active": true, "kinetic_energy": "H 89%", "motion": "turns H₂O groups"}, {"frequency_cm-1": 750, "symmetry": "Ag", "relative_intensity": null, "raman_active": true, "kinetic_energy": "Si 65%, H 27%"}, {"frequency_cm-1": 760, "symmetry": "Au (∥ b)", "relative_intensity": 6, "raman_active": false, "kinetic_energy": "Si 69%, O 20%", "motion": "stretches Si–O"}, {"frequency_cm-1": 785, "symmetry": "Bg", "relative_intensity": null, "raman_active": true, "kinetic_energy": "Si 69%, O 22%", "motion": "stretches Si–O"}, {"frequency_cm-1": 958, "symmetry": "Ag", "relative_intensity": null, "raman_active": true, "kinetic_energy": "O 76%, Si 23%", "motion": "stretches Si–O"}, {"frequency_cm-1": 959, "symmetry": "Bu (⊥ b)", "relative_intensity": 72, "raman_active": false, "kinetic_energy": "O 76%, Si 23%", "motion": "stretches Si–O"}, {"frequency_cm-1": 961, "symmetry": "Au (∥ b)", "relative_intensity": 12, "raman_active": false, "kinetic_energy": "O 85%", "motion": "stretches Si–O"}, {"frequency_cm-1": 1004, "symmetry": "Bg", "relative_intensity": null, "raman_active": true, "kinetic_energy": "O 58%, Si 42%", "motion": "stretches Si–O"}, {"frequency_cm-1": 1009, "symmetry": "Au (∥ b)", "relative_intensity": 46, "raman_active": false, "kinetic_energy": "O 68%, Si 31%", "motion": "stretches Si–O"}, {"frequency_cm-1": 1012, "symmetry": "Bu (⊥ b)", "relative_intensity": 59, "raman_active": false, "kinetic_energy": "O 56%, Si 44%", "motion": "stretches Si–O"}, {"frequency_cm-1": 1058, "symmetry": "Bg", "relative_intensity": null, "raman_active": true, "kinetic_energy": "O 77%, Si 21%", "motion": "stretches Si–O"}, {"frequency_cm-1": 1072, "symmetry": "Ag", "relative_intensity": null, "raman_active": true, "kinetic_energy": "O 56%, Si 43%", "motion": "stretches Si–O"}, {"frequency_cm-1": 1169, "symmetry": "Au (∥ b)", "relative_intensity": 15, "raman_active": false, "kinetic_energy": "O 82%, Si 17%", "motion": "stretches Si–O"}, {"frequency_cm-1": 1199, "symmetry": "Bu (⊥ b)", "relative_intensity": 22, "raman_active": false, "kinetic_energy": "O 80%, Si 19%", "motion": "stretches Si–O"}, {"frequency_cm-1": 1645, "symmetry": "Bu (⊥ b)", "relative_intensity": 8, "raman_active": false, "kinetic_energy": "H 93%", "motion": "bends H₂O groups"}, {"frequency_cm-1": 1660, "symmetry": "Bg", "relative_intensity": null, "raman_active": true, "kinetic_energy": "H 93%", "motion": "bends H₂O groups"}, {"frequency_cm-1": 1673, "symmetry": "Ag", "relative_intensity": null, "raman_active": true, "kinetic_energy": "H 94%", "motion": "bends H₂O groups"}, {"frequency_cm-1": 1679, "symmetry": "Au (∥ b)", "relative_intensity": 6, "raman_active": false, "kinetic_energy": "H 94%", "motion": "bends H₂O groups"}, {"frequency_cm-1": 3493, "symmetry": "Au (∥ b)", "relative_intensity": 48, "raman_active": false, "kinetic_energy": "H 95%", "motion": "stretches O–H"}, {"frequency_cm-1": 3494, "symmetry": "Bg", "relative_intensity": null, "raman_active": true, "kinetic_energy": "H 95%", "motion": "stretches O–H"}, {"frequency_cm-1": 3500, "symmetry": "Bu (⊥ b)", "relative_intensity": 34, "raman_active": false, "kinetic_energy": "H 95%", "motion": "stretches O–H"}, {"frequency_cm-1": 3512, "symmetry": "Ag", "relative_intensity": null, "raman_active": true, "kinetic_energy": "H 95%", "motion": "stretches O–H"}, {"frequency_cm-1": 3596, "symmetry": "Bg", "relative_intensity": null, "raman_active": true, "kinetic_energy": "H 93%", "motion": "stretches O–H"}, {"frequency_cm-1": 3597, "symmetry": "Au (∥ b)", "relative_intensity": 20, "raman_active": false, "kinetic_energy": "H 93%", "motion": "stretches O–H"}, {"frequency_cm-1": 3607, "symmetry": "Ag", "relative_intensity": null, "raman_active": true, "kinetic_energy": "H 94%", "motion": "stretches O–H"}, {"frequency_cm-1": 3612, "symmetry": "Bu (⊥ b)", "relative_intensity": 100, "raman_active": false, "kinetic_energy": "H 93%", "motion": "stretches O–H"}]}, "structure": {"cell": {"a": 14.35, "b": 8.283, "c": 5.031, "beta": 97.24}, "sites": [["Na", "4e", 0, 0.6416, 0.25], ["Li", "4e", 0, 0.0079, 0.25], ["H", "8f", 0.0847, 0.3051, 0.2692], ["H", "8f", 0.1566, 0.3967, 0.4733], ["Si", "8f", 0.1862, 0.0977, 0.0606], ["O", "4c", 0.25, 0.25, 0], ["O", "8f", 0.0761, 0.1299, 0.0131], ["O", "8f", 0.0905, 0.3916, 0.4021], ["O", "8f", 0.2199, 0.0498, 0.3754]], "relaxed_in": "r²SCAN", "starting_structure": "a measured one from the Crystallography Open Database"}, "ground_state": {"method": "r²SCAN", "program": "dft", "energy_above_hull_meV_per_atom": 0, "magnetic_order": "none"}, "notes_on_the_results": {"notes": ["The Born charges, as means over directions and each element's atoms, are 1.10 for Na, 1.00 for Li, 0.53 for H, 3.12 for Si and −1.49 for O. A line's dipole needn't follow from the mean Born charges, since their principal values run from 0.29 to 0.91 for H and from −3.22 to −0.85 for O."]}, "run_times": {"this_property": ["r²SCAN DFPT Γ-point phonons, permittivity and Born charges with their ground state (30 atoms, 36 k-points, further k-points of its own for the field's response): 44 s on 16 vCPUs (AMD EPYC)."]}}